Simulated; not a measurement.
{"formula": "Y2GaSe", "space_group": "R-3m", "property": "optical response and colour of a metal", "method": {"name": "r²SCAN", "program": "dft", "known_error": "In our tests on 21 metals, its reflectance near 633 nm missed the measured one by 4 percentage points in the median, but by 19 to 28 in copper, TiN and AuAl₂, and in an earlier test by 38 in VN."}, "notes": ["The spectrum is that of independent particles, without local fields or spin–orbit coupling. The free electrons' damping isn't calculated, but taken as 0.1 eV. The transitions between bands are smeared by 0.1 eV, and their lifetimes, which would smooth peaks and dips, are left out.", "A reflectance is a flat surface's at normal incidence, and the colour is that of its mirror reflection in daylight. They and ε are means over polarisations. The film is free-standing and has that mean ε, and the sunlight is AM1.5G. The sphere is far smaller than the wavelength, and a value for a range is a mean over photon energy.", "The lowest plasmon is taken as the first energy at which ε₁ rises through zero with an ε₂ under 2, or under 5 if that zero is sharp. The strongest peak of energy loss can lie far higher. Over 8 eV ε₁ often grazes zero, so the plasmon can be many eV wide, and another zero could have counted. Its energy hasn't been tested against measurement."], "caution": "The crystal's structure or ground state is in some doubt; see the notes after the results.", "structure": {"cell": {"a": 3.969, "c": 21.841}, "sites": [["Y", "6c", 0, 0, 0.2493], ["Ga", "3a", 0, 0, 0], ["Se", "3b", 0, 0, 0.5]], "relaxed_in": "r²SCAN", "starting_structure": "a calculated one from the Alexandria database"}, "values": {"unscreened_plasma_energy_of_free_electrons_eV": 3.6, "least_unscreened_plasma_energy_over_polarisations_eV": 2.56, "polarisation_of_plasmon_and_onset": "across c", "lowest_plasmon_eV": 15.05, "interband_onset_eV": 0.36, "reflectance_percent": {"450 nm": 31, "550 nm": 41, "633 nm": 50, "650 nm": 51}, "permittivity_at_633_nm": {"ε1": -2.0, "ε2": 11}, "interband_ε2": {"0.5 eV": 11, "0.75 eV": 18, "1 eV": 22, "1.25 eV": 21, "1.5 eV": 18, "2 eV": 10, "3 eV": 6.4, "5 eV": 6.8}, "plasmonic_quality_−ε1/ε2_at_633_nm": 0.19, "colour_CIELAB": {"L*": 71, "a*": 4, "b*": 13, "C*": 14}, "sunlight_absorbed_by_an_opaque_piece_percent": 52, "daylight_through_a_10_nm_film_percent": 45, "width_of_hyperbolic_range_eV": 0.0, "absorption_of_a_small_sphere_in_water_um2_per_um3": {"400 to 700 nm": 25, "700 to 1350 nm": 6.9}, "mean_interband_ε2_from_800_to_2500_nm": 19}, "ground_state": {"method": "r²SCAN", "program": "dft", "energy_above_hull_meV_per_atom": 71, "magnetic_order": "none"}, "notes_on_the_results": {"notes": ["The free electrons' plasma energy is 3.60 eV (4.0 across c and 2.6 along c). The plasmon is given for light polarised across c, where the crystal conducts best. That polarisation's ε₁ first rises through zero at 0.83 eV, but with an ε₂ of 26 that is too damped to count as a plasmon. The lowest zero that is sharp, or has little loss, is the plasmon at 15.05 eV.", "Up to 8 eV, the mean ε₂ of the transitions between bands has local peaks of 22 at 1.1 eV, 8.4 at 4.0 eV and 7.3 at 5.4 eV. For light polarised across c, the ε₂ of the transitions between bands first reaches 1 at 0.36 eV. A clear window, in which it stays under 1 just above the plasmon, is looked for only where the plasmon lies under 5 eV.", "At 633 nm, by axis, ε is −3.7 + 9.1i across c and 1.3 + 15i along c. Depending on the polarisation, it reflects 51% across c and 47% along c, a contrast of 4 points.", "The absorption of a small sphere of it in water has no strong, clear peak between 0.5 and 5 eV. The sphere's plasmon needs ε₁ near −3.5 and a small ε₂.", "From 0.94 eV to 2.42 eV, ε₁ is negative for one polarisation and positive for another, and that is the widest of several such stretches. But to count as hyperbolic it has to be larger in size than ε₂ in both, and no such range is 0.05 eV wide. Within that stretch it comes nearest at 1.40 eV, where ε is −5.9 + 18i across c and 11 + 21i along c.", "The remaining notes are on the crystal's structure and ground state.", "The crystal lies 71 meV per atom above another structure of this formula, one from Alexandria in space group Cmcm."]}, "run_times": {"this_property": ["r²SCAN single point with independent-particle optics (4 atoms, 722 k-points, 361-point k-mesh for the optics, 65 bands, k·p interpolation between the k-points): 47 s on 4 vCPUs (Intel Xeon)."]}}